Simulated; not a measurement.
{"series": "Hyperfine couplings: added H atoms in amorphous Ga–Zn oxide (Ga:Zn = 1:5)", "what_changes": "the site", "about": "These values are gathered from the members' own records, and the series may have further members that aren't given here. A pair of members is compared in the methods that have both. The methods disagree on it if two put it in opposite orders, each by more than any stated margin, and it's otherwise too close to tell if one is within that margin. Signs are counted likewise. A percentage is null where the mean size is within the margin. Agreement between methods doesn't show that they're right.", "quantities": [{"quantity": "the standard deviation of the whole ESR pattern at charge 0 (with a neutral H atom or a hole on O), in mT", "methods_and_checks": ["Plane-wave PAW DFT in VASP 6.6.1, with the potentials In_d, Ga_d_GW, Zn, O and H, at 450 eV, in a periodic amorphous cell of about 72 metal atoms, made self-consistent at the one k-point (¼, ¼, ¼). Each run begins with a rough one in PBEsol, which in a charged cell gives a BRMIX warning, as it starts from neutral atoms. Every run is a single point at a structure that r²SCAN relaxed in our DFT code, in a cell that a learned potential had quenched. A defect's structure is a minimum from a search about one site. It needn't be the lowest there, nor its charge the stable one. Its O are matched to the perfect film's by the least movement, which also names any vacant site, and a distance from the defect is from the nearest of that site and its H. r²SCAN and LAK are meta-GGAs, and HSE06 is a screened hybrid. A hyperfine coupling, as ESR or ENDOR sees it, is between the cell's one unpaired electron and a nucleus, with the atoms at rest, scalar relativity and no spin–orbit coupling. It has an isotropic (Fermi contact) part and a dipolar one, and its principal values include both. The core's polarisation is included for O, and left out for the metals. The nuclear g-factors are 5.586 for ¹H, −0.758 for ¹⁷O, 1.231 for ¹¹⁵In, 1.344 for ⁶⁹Ga and 0.350 for ⁶⁷Zn, from PySCF's table. An atom's spin is that within its own sphere, so the atoms' spins add up to less than one, and H's small sphere holds only about 37% of a neutral H atom's. The spread is the share of the atoms over which the spin lies, by the participation ratio of their spins' sizes. The pattern's standard deviation is that in field of all the ESR lines together, resolved splittings included, from the couplings of all the cell's In, Ga and H, taken as those isotopes, over all directions, at a g of 2 and in a much greater field. It isn't one line's width, and where one nucleus gives most of it, ESR may see separate lines. In, Ga and Zn count as bonded to O within 2.65, 2.35 and 2.5 Å, and to H within 2.45, 2.2 and 2.25, and H to O within 1.3. Such a form is almost never the stable one, and many sites have none. In eight small radicals in r²SCAN, each element's largest principal values were on average within 3% of those of PySCF with all electrons. In another, whose spin lies in a p orbital of O, r²SCAN's isotropic part there was 50% too large, and HSE06's 4%. At a Zn with spin in its d shell, the core's term that is left out can exceed the isotropic coupling. In six defects' cells in r²SCAN, four k-points moved the largest isotropic coupling by at most 3%, though in three the gap closed, so a larger cell, which wasn't tried, might not hold the electron so. LAK's and HSE06's values are at r²SCAN's structure, and would differ at their own. No second code has repeated a film. Against the largest principal values at ten nuclei, of interstitial Zn in ZnSe, H in CaF₂, muonium in MgO and the radicals ZnH, GaO and InO, HSE06's median miss was 5%, with eight within 30%, which passes our bars of 15% and three quarters. r²SCAN's was 5%, and LAK's 6%. But the only Ga and In among them, in GaO and InO, were 46 and 68% too small in HSE06, 30 and 44% in r²SCAN, and 10 and 12% in LAK. We found no measured coupling of a vacancy, or in a film."], "members": [{"member": "cell 1, site 130", "r²SCAN": 10.2, "LAK": 10.0, "HSE06": 12.4}, {"member": "cell 3, site 146", "r²SCAN": 12.0, "LAK": 11.6, "HSE06": 14.8}, {"member": "cell 3, site 84", "note": "Its form relaxes to another structure in HSE06, and ionises."}, {"member": "cell 3, site 90", "r²SCAN": 8.7, "LAK": 8.5, "HSE06": 11.7}, {"member": "cell 4, site 141", "note": "Its form relaxes to another structure in HSE06.", "r²SCAN": 5.9, "LAK": 5.7, "HSE06": 9.1}, {"member": "cell 5, site 116", "note": "Its form relaxes to another structure in HSE06, and ionises."}, {"member": "cell 5, site 117"}, {"member": "cell 5, site 81", "note": "Its form relaxes to another structure in HSE06, and ionises.", "r²SCAN": 11.0, "LAK": 10.7, "HSE06": 13.3}, {"member": "cell 6, site 100", "note": "Its form relaxes to another structure in HSE06."}]}, {"quantity": "¹H's isotropic coupling at an H that isn't a hydroxyl's at charge 0 (with a neutral H atom or a hole on O), in MHz", "methods_and_checks": ["Plane-wave PAW DFT in VASP 6.6.1, with the potentials In_d, Ga_d_GW, Zn, O and H, at 450 eV, in a periodic amorphous cell of about 72 metal atoms, made self-consistent at the one k-point (¼, ¼, ¼). Each run begins with a rough one in PBEsol, which in a charged cell gives a BRMIX warning, as it starts from neutral atoms. Every run is a single point at a structure that r²SCAN relaxed in our DFT code, in a cell that a learned potential had quenched. A defect's structure is a minimum from a search about one site. It needn't be the lowest there, nor its charge the stable one. Its O are matched to the perfect film's by the least movement, which also names any vacant site, and a distance from the defect is from the nearest of that site and its H. r²SCAN and LAK are meta-GGAs, and HSE06 is a screened hybrid. A hyperfine coupling, as ESR or ENDOR sees it, is between the cell's one unpaired electron and a nucleus, with the atoms at rest, scalar relativity and no spin–orbit coupling. It has an isotropic (Fermi contact) part and a dipolar one, and its principal values include both. The core's polarisation is included for O, and left out for the metals. The nuclear g-factors are 5.586 for ¹H, −0.758 for ¹⁷O, 1.231 for ¹¹⁵In, 1.344 for ⁶⁹Ga and 0.350 for ⁶⁷Zn, from PySCF's table. An atom's spin is that within its own sphere, so the atoms' spins add up to less than one, and H's small sphere holds only about 37% of a neutral H atom's. The spread is the share of the atoms over which the spin lies, by the participation ratio of their spins' sizes. The pattern's standard deviation is that in field of all the ESR lines together, resolved splittings included, from the couplings of all the cell's In, Ga and H, taken as those isotopes, over all directions, at a g of 2 and in a much greater field. It isn't one line's width, and where one nucleus gives most of it, ESR may see separate lines. In, Ga and Zn count as bonded to O within 2.65, 2.35 and 2.5 Å, and to H within 2.45, 2.2 and 2.25, and H to O within 1.3. Such a form is almost never the stable one, and many sites have none. In eight small radicals in r²SCAN, each element's largest principal values were on average within 3% of those of PySCF with all electrons. In another, whose spin lies in a p orbital of O, r²SCAN's isotropic part there was 50% too large, and HSE06's 4%. At a Zn with spin in its d shell, the core's term that is left out can exceed the isotropic coupling. In six defects' cells in r²SCAN, four k-points moved the largest isotropic coupling by at most 3%, though in three the gap closed, so a larger cell, which wasn't tried, might not hold the electron so. LAK's and HSE06's values are at r²SCAN's structure, and would differ at their own. No second code has repeated a film. Against the largest principal values at ten nuclei, of interstitial Zn in ZnSe, H in CaF₂, muonium in MgO and the radicals ZnH, GaO and InO, HSE06's median miss was 5%, with eight within 30%, which passes our bars of 15% and three quarters. r²SCAN's was 5%, and LAK's 6%. But the only Ga and In among them, in GaO and InO, were 46 and 68% too small in HSE06, 30 and 44% in r²SCAN, and 10 and 12% in LAK. We found no measured coupling of a vacancy, or in a film."], "members": [{"LAK": 553.0, "HSE06": 690.0}, {"r²SCAN": 671.0, "LAK": 652.0, "HSE06": 829.0}, {"note": "Its form relaxes to another structure in HSE06, and ionises."}, {"r²SCAN": 484.0, "LAK": 470.0, "HSE06": 650.0}, {"note": "Its form relaxes to another structure in HSE06.", "r²SCAN": 322.0, "LAK": 308.0, "HSE06": 505.0}, {"note": "Its form relaxes to another structure in HSE06, and ionises."}, {"note": "Its form relaxes to another structure in HSE06, and ionises.", "r²SCAN": 616.0, "LAK": 602.0, "HSE06": 743.0}, {"note": "Its form relaxes to another structure in HSE06."}]}, {"quantity": "⁶⁷Zn's isotropic coupling at the metal with the most spin at charge 0 (with a neutral H atom or a hole on O), in MHz", "methods_and_checks": ["Plane-wave PAW DFT in VASP 6.6.1, with the potentials In_d, Ga_d_GW, Zn, O and H, at 450 eV, in a periodic amorphous cell of about 72 metal atoms, made self-consistent at the one k-point (¼, ¼, ¼). Each run begins with a rough one in PBEsol, which in a charged cell gives a BRMIX warning, as it starts from neutral atoms. Every run is a single point at a structure that r²SCAN relaxed in our DFT code, in a cell that a learned potential had quenched. A defect's structure is a minimum from a search about one site. It needn't be the lowest there, nor its charge the stable one. Its O are matched to the perfect film's by the least movement, which also names any vacant site, and a distance from the defect is from the nearest of that site and its H. r²SCAN and LAK are meta-GGAs, and HSE06 is a screened hybrid. A hyperfine coupling, as ESR or ENDOR sees it, is between the cell's one unpaired electron and a nucleus, with the atoms at rest, scalar relativity and no spin–orbit coupling. It has an isotropic (Fermi contact) part and a dipolar one, and its principal values include both. The core's polarisation is included for O, and left out for the metals. The nuclear g-factors are 5.586 for ¹H, −0.758 for ¹⁷O, 1.231 for ¹¹⁵In, 1.344 for ⁶⁹Ga and 0.350 for ⁶⁷Zn, from PySCF's table. An atom's spin is that within its own sphere, so the atoms' spins add up to less than one, and H's small sphere holds only about 37% of a neutral H atom's. The spread is the share of the atoms over which the spin lies, by the participation ratio of their spins' sizes. The pattern's standard deviation is that in field of all the ESR lines together, resolved splittings included, from the couplings of all the cell's In, Ga and H, taken as those isotopes, over all directions, at a g of 2 and in a much greater field. It isn't one line's width, and where one nucleus gives most of it, ESR may see separate lines. In, Ga and Zn count as bonded to O within 2.65, 2.35 and 2.5 Å, and to H within 2.45, 2.2 and 2.25, and H to O within 1.3. Such a form is almost never the stable one, and many sites have none. In eight small radicals in r²SCAN, each element's largest principal values were on average within 3% of those of PySCF with all electrons. In another, whose spin lies in a p orbital of O, r²SCAN's isotropic part there was 50% too large, and HSE06's 4%. At a Zn with spin in its d shell, the core's term that is left out can exceed the isotropic coupling. In six defects' cells in r²SCAN, four k-points moved the largest isotropic coupling by at most 3%, though in three the gap closed, so a larger cell, which wasn't tried, might not hold the electron so. LAK's and HSE06's values are at r²SCAN's structure, and would differ at their own. No second code has repeated a film. Against the largest principal values at ten nuclei, of interstitial Zn in ZnSe, H in CaF₂, muonium in MgO and the radicals ZnH, GaO and InO, HSE06's median miss was 5%, with eight within 30%, which passes our bars of 15% and three quarters. r²SCAN's was 5%, and LAK's 6%. But the only Ga and In among them, in GaO and InO, were 46 and 68% too small in HSE06, 30 and 44% in r²SCAN, and 10 and 12% in LAK. We found no measured coupling of a vacancy, or in a film."], "members": [{"member": "cell 1, site 130, Zn 31 (4 O and 1 H)", "r²SCAN": -48.0, "LAK": -46.0, "HSE06": -57.0}, {"member": "cell 3, site 146, Zn 66 (4 O and 1 H)", "r²SCAN": -46.0, "LAK": -45.0}, {"member": "cell 3, site 84, Zn 24 (3 O and 1 H)", "note": "Its form relaxes to another structure in HSE06, and ionises.", "r²SCAN": 5.0, "LAK": 5.0, "HSE06": 3.0}, {"member": "cell 3, site 90, Zn 14 (3 O and 1 H)", "r²SCAN": -64.0, "LAK": -64.0, "HSE06": -88.0}, {"member": "cell 4, site 141, Zn 67 (3 O and 1 H)", "note": "Its form relaxes to another structure in HSE06.", "r²SCAN": 13.0, "LAK": 12.0, "HSE06": 4.0}, {"note": "Its form relaxes to another structure in HSE06, and ionises."}, {"member": "cell 5, site 81, Zn 35 (4 O and 1 H)", "note": "Its form relaxes to another structure in HSE06, and ionises.", "r²SCAN": -59.0, "LAK": -59.0, "HSE06": -68.0}, {"note": "Its form relaxes to another structure in HSE06."}]}]}